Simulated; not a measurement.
{"formula": "BiTaO4", "space_group": "Pnna", "property": "point defect", "of": {"defect": "interstitial O"}, "method": {"name": "HSE06 supercell at one k-point, with the atoms held where r²SCAN left them after a search in PBEsol, and corrected for its size", "program": "VASP 6.6.1, with our DFT code for the band gap and the permittivities, and pydefect 0.10.1 for the correction", "known_error": "This sort of defect wasn't checked systematically, but donors' levels deeper than 0.1 eV were 0.3 eV from measured ones on average, and anion vacancies' 0.5 eV."}, "notes": ["Charges from +2 to −2 were calculated, in a supercell of 96 atoms whose images lie 11.3 Å apart. There, at one mean-value k-point, away from Γ, VASP relaxed 17 defect structures with PBEsol, and then, with r²SCAN, the best at each charge that the defect held. A relaxation stops, often at its first step in the second functional, once it is predicted to gain under 4 meV more in the first or 8 meV in the second, and that gain is counted. One that runs out of steps may have up to 50 meV left. The size correction (after Kumagai and Oba) uses a static permittivity of 30 to 112 by axis.", "Each charge's spin was chosen at a k-point that splits degenerate levels, and in PBEsol unless another came close there, so a higher one may be the true one. Only its likeliest places were calculated, so a lower one may have been missed. Only the nearest neighbours are listed, so longer bonds may be left out.", "In such a compound of Bi and Ta, HSE06's gap may be too wide as well as too narrow, and the levels' depths err with it.", "The remaining notes are on the crystal's structure and ground state.", "With spin–orbit coupling a gap in r²SCAN is usually too narrow, so it needn't be nearer the real one than the gap without."], "caution": "Some of these results are doubtful; see the notes after them.", "structure": {"cell": {"a": 5.66, "b": 11.801, "c": 4.985}, "sites": [["Bi", "4c", 0.25, 0, 0.2209], ["Ta", "4d", 0.6361, 0.25, 0.25], ["O", "8e", 0.0849, 0.0977, 0.9123], ["O", "8e", 0.1435, 0.6959, 0.0058]], "relaxed_in": "r²SCAN", "starting_structure": "a measured one from the Crystallography Open Database"}, "values": {"host_band_gap_eV": 4.45, "stable_charges": [2, 1, 0, -2], "transition_levels": [{"charges": "+2/+1", "above_valence_band_eV": 0.65, "below_conduction_band_eV": 3.81}, {"charges": "+1/0", "above_valence_band_eV": 1.19, "below_conduction_band_eV": 3.26}, {"charges": "0/-2", "above_valence_band_eV": 2.28, "below_conduction_band_eV": 2.17}]}, "ground_state": {"method": "r²SCAN", "program": "our DFT code", "energy_above_hull_meV_per_atom": 0, "magnetic_order": "none"}, "notes_on_the_results": {"notes": ["VASP then ran HSE06 on five of the defect's structures and on the perfect cell, with the atoms held. Those are the states that were stable in r²SCAN or might become so, and the hybrid hasn't tested any other charge. The valence-band top is the perfect cell's highest level, moved by r²SCAN's step from its k-point to the true top, and the gap of 4.5 eV is HSE06's by our DFT code. These values leave out spin–orbit coupling, which narrows the ground state's gap by 0.27 eV.", "As the Fermi level rises through the gap, the defect's charge goes from +2 to +1, then 0, then −2. (+2/+1) lies 0.65 eV above the valence-band top and 3.81 eV below the conduction-band bottom. (+1/0) lies 1.19 eV above the valence-band top and 3.26 eV below the conduction-band bottom. (0/−2) lies 2.28 eV above the valence-band top and 2.17 eV below the conduction-band bottom. It takes more than one electron at once (negative U), and there the charge −1 lies 0.51 eV higher.", "Counting from the valence-band top, the study from r²SCAN's energies, in the same gap, has (+2/+1) at 0.92 eV; (+1/0) at 1.20 eV; (0/−2) at 2.17 eV.", "At a charge of −2, it has 1 Ta at 2.12 Å, 2 Bi at 2.17 to 2.24 Å and 3 O at 2.36 to 2.47 Å, and one O atom has moved 0.8 Å away from it. At a charge of 0, it has 1 O at 1.48 Å. At a charge of +1, with one unpaired electron and 77% of the atoms' spin on two O, it has 1 O at 1.38 Å. At a charge of +2, it has 1 O at 1.40 Å.", "At a charge of +1, HSE06 leaves a force of 2.0 eV/Å, net of any in the perfect cell, on an atom, so that state might gain up to some tenths of an eV by relaxing.", "The remaining notes are on the crystal's structure and ground state.", "Without spin–orbit coupling, a wide gap in r²SCAN of an oxide of Bi is typically within about 10% of the measured edge of absorption."]}, "run_times": {"this_property": ["Our DFT code, r²SCAN single point (24 atoms, 24 k-points): 12 s on 4 vCPUs (AMD EPYC).", "Our DFT code, HSE06 single point with band energies (24 atoms, 18 k-points, bands at 3 k-points): 68 s on 16 vCPUs (AMD EPYC).", "Our DFT code, r²SCAN single point with band energies (24 atoms, 64 k-points, bands at 4 k-points): 22 s on 4 vCPUs (AMD EPYC).", "Our DFT code, r²SCAN DFPT Γ-point phonons, permittivity and Born charges with their ground state (24 atoms, 24 k-points, further k-points of its own for the field's response): 68 s on 16 vCPUs (AMD EPYC).", "Our DFT code, r²SCAN DFPT Γ-point phonons with their ground state (24 atoms, 120 k-points): 2.3 min on 16 vCPUs (AMD EPYC).", "pydefect, finite-size charge corrections, 20 runs: 2 to 5 s each on 4 vCPUs, summing to 53 s.", "Its runs, timed or not, include those on the perfect crystal, and the semilocal search for the defect's structures."]}}